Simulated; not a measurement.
{"material": "amorphous In₇Se₆₉Te₂₄", "nominal_atomic_percent": {"In": 7.0, "Se": 69.0, "Te": 24.0}, "how_its_cells_were_made": "A learned potential (a NEP) cooled 6 melts of about 100 atoms (starting temperature 1200 K) at 0.7 K/ps, under 0.3 GPa, and another, PET-MAD, annealed them. VASP, in r²SCAN+rVV10 without spin, then relaxed each glass's atoms and volume at 0 K. The melts were cooled under a load, which was chosen to bring six trial glasses near their measured densities. So fast a quench leaves more disorder than a real glass has, and the composition may really crystallise or unmix.", "cell": "Number 1 of 5. One cell's values scatter about the glass's.", "atoms_in_the_cell": {"In": 6, "Se": 68, "Te": 24}, "structure": {"method": "A learned potential's quench, last relaxed in r²SCAN+rVV10 by our DFT code.", "cubic_cell_side_angstrom": 14.614, "positions_angstrom": {"In": [[9.65, 6.43, 4.0], [8.76, 2.76, 4.26], [10.22, 8.31, 0.27], [5.69, 7.49, 10.36], [7.32, 0.2, 1.52], [6.62, 8.45, 2.36]], "Se": [[11.16, 7.58, 10.58], [2.52, 4.02, 13.29], [10.07, 5.76, 11.58], [11.74, 6.21, 14.58], [11.73, 14.07, 5.6], [3.31, 5.81, 1.8], [4.64, 10.48, 8.24], [13.59, 10.71, 2.33], [2.67, 8.88, 2.42], [6.27, 2.66, 2.7], [1.96, 2.0, 1.71], [13.11, 1.66, 1.83], [2.36, 7.86, 4.52], [12.36, 4.66, 8.86], [13.58, 2.12, 4.04], [2.64, 10.63, 7.09], [14.28, 7.91, 8.09], [5.89, 9.72, 4.67], [8.03, 0.15, 8.93], [9.29, 8.69, 2.7], [3.09, 13.88, 5.54], [12.32, 10.58, 4.35], [1.35, 11.38, 14.42], [0.77, 0.69, 11.3], [14.18, 11.63, 6.9], [3.23, 6.14, 14.12], [6.62, 7.13, 14.55], [8.15, 5.49, 0.74], [1.28, 12.18, 8.4], [3.48, 1.11, 4.18], [7.48, 9.27, 9.6], [10.75, 10.22, 7.77], [5.81, 10.59, 1.0], [0.39, 13.47, 0.26], [14.05, 5.73, 2.96], [6.79, 1.81, 5.88], [6.43, 5.25, 11.43], [4.08, 2.21, 10.49], [6.01, 12.29, 7.04], [2.65, 0.55, 9.74], [1.09, 7.19, 11.59], [10.74, 12.43, 8.53], [12.26, 1.09, 8.83], [8.66, 12.67, 9.74], [11.61, 10.24, 13.75], [5.77, 14.58, 12.16], [4.81, 14.09, 1.33], [0.8, 3.31, 0.1], [9.84, 3.27, 6.72], [0.41, 6.06, 6.75], [10.84, 12.41, 4.07], [0.52, 10.79, 12.28], [4.33, 8.98, 12.05], [10.3, 4.25, 2.82], [8.22, 8.41, 13.17], [4.54, 14.01, 7.46], [3.39, 4.25, 9.44], [8.07, 1.8, 14.1], [4.69, 7.04, 7.91], [11.25, 7.01, 6.01], [9.17, 0.26, 3.36], [11.75, 13.8, 12.81], [9.03, 10.15, 6.16], [7.44, 5.98, 5.39], [8.35, 4.98, 10.12], [14.05, 8.72, 12.53], [13.06, 1.06, 13.3], [8.66, 12.6, 0.44]], "Te": [[1.63, 8.53, 9.51], [6.13, 10.76, 12.12], [2.32, 11.33, 3.06], [10.6, 14.17, 0.48], [8.16, 14.35, 6.3], [11.97, 4.55, 6.33], [11.85, 3.21, 12.26], [13.68, 13.93, 10.03], [5.17, 11.69, 3.19], [4.2, 0.93, 13.96], [0.35, 4.23, 8.92], [6.44, 3.52, 0.34], [14.21, 13.73, 5.37], [1.49, 2.96, 4.2], [0.42, 2.19, 7.04], [5.51, 6.12, 3.55], [5.19, 4.57, 7.61], [13.98, 7.09, 0.72], [10.26, 9.79, 11.61], [4.56, 12.73, 10.88], [14.42, 7.66, 4.55], [7.3, 8.4, 7.1], [10.4, 1.74, 10.48], [13.16, 13.39, 2.09]]}}, "density": {"method": "The volume that VASP's r²SCAN+rVV10 gave after the learned potential's quench.", "known_error": "It was about 4% under the measured density in 32 chalcogenide glasses and films.", "g_per_cm3": 4.85}, "thermal_conductivity": {"method": "Calculated by the harmonic theory of Allen and Feldman, in r²SCAN+rVV10 without spin, by our plane-wave PAW DFT code. That relaxed the cell's atoms again at its volume, to 0.003 eV/Å, and found its force constants by perturbation theory, at 300 eV and Γ. They were interpolated to 4×4×4 wavevectors. The long-ranged forces of the Born charges are left out in this cell, where the filled and empty levels at that k-point, which may be a defect's, lie within 0.5 eV, and the levels there are smeared by 0.05 eV. A mode's diffusivity sums its couplings to the others by the heat flux, and we gave that sum's delta function a Gaussian's standard deviation of 0.32 meV, which is four spacings of the lower half of the modes. The modes have Bose–Einstein statistics, and the structure is frozen at every temperature. Anharmonicity, the long free paths of sound waves, any electrons' heat and a film's interfaces are left out.", "known_error": "It usually reads low, and it failed its check on changes. For about 35 chalcogenide glasses and films at room temperature, it gave a median of about 0.75 of the measured value, and 0.6 to 1.15 for eight in ten. Most bulk selenides read about 0.7, as did Ge₂Sb₂Te₅, the best-measured film, while one laboratory's films and two Te-rich glasses mostly read high. It followed the changes among bulk Ge–Ga–Se glasses, but among like tellurides it did worse than assuming none. Other temperatures are unchecked, and many such glasses soften or crystallise below 600 K.", "at_300_k_w_per_m_k": 0.134, "along_x_y_and_z_at_300_k_w_per_m_k": [0.131, 0.134, 0.138], "by_temperature_w_per_m_k": {"100 K": 0.126, "150 K": 0.131, "200 K": 0.133, "250 K": 0.134, "300 K": 0.134, "400 K": 0.135, "500 K": 0.135, "600 K": 0.135}}, "notes_on_the_results": {"remarks": ["One melt gave no relaxation. The relaxation stalled."]}, "run_times": ["r²SCAN+rVV10 relaxation, perturbation theory and Allen–Feldman sums in our DFT code (98 atoms): 1,202 s on 16 vCPUs (AMD EPYC)."]}